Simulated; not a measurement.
{"formula": "C4H6ClCuN10", "space_group": "P2/c", "property": "orbital make-up of the electronic states", "method": {"name": "r²SCAN+rVV10, with Löwdin's projections of the states", "program": "our DFT code", "known_error": "In our tests on 61 crystals, our DFT code and VASP agreed within 0.05 eV on a centre and 1 point on a share nine times in ten, but another choice of orbitals often changes a share by 10 to 60% of itself, and typically moves a centre by 0.1 eV, or by 0.3 for an early metal's d and 0.7 for a metal's p."}, "notes": ["Our DFT code projects the states on free atoms' orbitals, made orthogonal by Löwdin's method, and our own script averages over energy, so counts and shares are approximate.", "A shell's centre is the mean energy of the middle 80% of its filled states, over all its element's atoms, and its marks are the means around their 10% and 90% points. Its count includes its share of the bonds, so a formally empty shell has one too.", "Energies are from the valence-band top, and states are counted down to −12 eV. A shell may have gaps between its marks, so its centre is a mean and needn't be a level. Weight in a distant band can pull a mark far out, and the centre too.", "The shares of the highest filled and the lowest empty state are means over any states that are degenerate with them. Those within 0.3 eV can differ, since a flatter band nearby can outweigh that state.", "The rest of the states lies in shells that aren't named, such as most elements' outer s, or in no orbital, as between the atoms. Most metals' empty p shells aren't projected on, so their neighbours' counts and shares take in part of that weight.", "The remaining notes are on the crystal's structure and ground state.", "r²SCAN+rVV10 puts Cu's and Ag's filled d levels too high, so such a compound's gap is typically 0.6 to 1.1 eV too narrow, and can close."], "caution": "Some of these results are doubtful; see the notes after them.", "structure": {"cell": {"a": 8.542, "b": 6.125, "c": 9.855, "beta": 107.14}, "sites": [["Cu", "2e", 0, 0.2097, 0.25], ["C", "4g", 0.1748, 0.0786, 0.9652], ["C", "4g", 0.3228, 0.4006, 0.0996], ["N", "4g", 0.0538, 0.0735, 0.0281], ["N", "4g", 0.189, 0.0409, 0.3561], ["N", "4g", 0.2987, 0.2221, 0.9991], ["N", "4g", 0.3225, 0.0341, 0.825], ["N", "4g", 0.3883, 0.1927, 0.9106], ["H", "4g", 0.2132, 0.4974, 0.5712], ["H", "4g", 0.3411, 0.3338, 0.2055], ["H", "4g", 0.4288, 0.494, 0.094], ["Cl", "2e", 0, 0.5667, 0.25]], "relaxed_in": "r²SCAN+rVV10", "starting_structure": "a measured one from the Crystallography Open Database"}, "values": {"filled_shells": {"Cu 3d": {"electrons_per_atom": 9.5, "centre_eV": -1.06, "lower_mark_eV": -3.4, "upper_mark_eV": -0.2}, "C 2p": {"electrons_per_atom": 2.4, "centre_eV": -6.44, "lower_mark_eV": -9.4, "upper_mark_eV": -3.3}, "N 2p": {"electrons_per_atom": 2.9, "centre_eV": -5.64, "lower_mark_eV": -10.0, "upper_mark_eV": -2.4}, "H 1s": {"electrons_per_atom": 0.6, "centre_eV": -6.36, "lower_mark_eV": -9.6, "upper_mark_eV": -3.8}, "Cl 3p": {"electrons_per_atom": 5.7, "centre_eV": -2.13, "lower_mark_eV": -3.5, "upper_mark_eV": -0.5}}, "shares_within_0.3_eV_of_the_valence_band_top_percent": {"Cu 3d": 64, "N 2p": 17, "Cl 3p": 11, "C 2p": 1, "the rest": 7}, "shares_within_0.3_eV_of_the_conduction_band_bottom_percent": {"N 2p": 78, "Cu 3d": 14, "Cl 3p": 2, "C 2p": 2, "H 1s": 1, "the rest": 3}, "shares_of_the_highest_filled_state_percent": {"Cu 3d": 63, "N 2p": 24, "Cl 3p": 1, "C 2p": 1, "the rest": 10}, "shares_of_the_lowest_empty_state_percent": {"N 2p": 75, "Cu 3d": 16, "Cl 3p": 3, "C 2p": 2, "H 1s": 2, "the rest": 3}}, "ground_state": {"method": "r²SCAN+rVV10", "program": "our DFT code", "energy_above_hull_meV_per_atom": 385, "magnetic_order": "none"}, "notes_on_the_results": {"notes": ["What a shell has below the lowest energy that is counted, as in the 2s bands of N, O and F, is left out, so its count can be short. That limit may run through a band here, so the marks and centres of N 2p may depend on it."]}, "run_times": {"this_property": ["Our DFT code, r²SCAN+rVV10 single point with density of states (44 atoms, 60 k-points, 378-point k-mesh for the density of states): 53 s on 16 vCPUs (AMD EPYC)."]}}